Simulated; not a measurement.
{"formula": "Rb2Cd2(SO4)3", "space_group": "P2_13", "property": "phonon spectrum", "method": {"name": "harmonic phonons by finite displacements in r²SCAN", "program": "The DFT code for the forces and phonopy 4.13 for the interpolation, with our own scripts for the force constants and sums", "known_error": "In our tests of r²SCAN on insulators without moments, the highest optical frequency at Γ, without any longitudinal shift, was typically 1.3% from the measured one (91 crystals) and the entropy at 298 K 1.2% (62), with nine in ten within about 6 and 4%, but one soft polar mode was 30% too low."}, "notes": ["The force constants are from frozen waves at 4 distinct wavevectors, on a superlattice that is at least 20 Å across.", "The LO–TO splitting is from Born charges and ε∞ found by perturbation theory with r²SCAN.", "The optical frequencies at Γ are without the shift of the longitudinal modes.", "The sums over the modes are given whether or not the crystal survives to each temperature, and leave out anharmonicity and thermal expansion.", "An instability between the calculated wavevectors could be missed, as could a weak one to a uniform strain.", "The Debye temperature is that of a Debye spectrum with the same mean frequency, and can lie far from the usual one, which rests on the sound waves.", "The dispersion's lines are in the reciprocal axes of the conventional cell, and run from Γ up to the wave that doubles the primitive cell. A point with * is interpolated, which is least sure for the lowest branches, and can make a real mode imaginary. At ζ = 0 the longitudinal modes have their shift for that direction. Only the lowest and the highest modes are listed, and … stands for the rest.", "The remaining notes are on the crystal's structure and ground state.", "The gap in r²SCAN is typically 20 to 30% too narrow, by our tests."], "caution": "Some of these results are doubtful; see the notes after them.", "values": {"has_imaginary_modes": null, "highest_frequency_cm-1": 1213, "optical_frequencies_at_gamma_cm-1": [29, 29, 34, 34, 34, 40, 40, 40, 42, 47, 47, 49, 49, 49, 52, 52, 52, 59, 62, 63, 63, 63, 64, 64, 65, 65, 65, 68, 68, 68, 78, 78, 78, 78, 81, 81, 81, 84, 84, 84, 85, 85, 85, 86, 86, 88, 91, 91, 91, 95, 95, 95, 97, 97, 102, 102, 104, 104, 104, 110, 110, 110, 116, 116, 116, 120, 120, 121, 122, 122, 122, 123, 123, 123, 127, 127, 127, 136, 142, 142, 142, 146, 146, 146, 148, 153, 153, 153, 155, 155, 163, 163, 163, 180, 180, 189, 189, 189, 198, 198, 198, 209, 211, 211, 211, 212, 212, 215, 215, 215, 230, 230, 230, 231, 238, 238, 238, 428, 428, 428, 430, 433, 433, 433, 434, 434, 435, 435, 435, 448, 448, 448, 448, 448, 451, 451, 451, 454, 454, 454, 454, 582, 582, 583, 583, 583, 586, 586, 586, 590, 590, 590, 592, 605, 605, 605, 605, 605, 607, 607, 607, 609, 613, 613, 613, 626, 626, 626, 627, 627, 627, 627, 627, 629, 633, 633, 633, 1005, 1005, 1005, 1006, 1006, 1007, 1007, 1007, 1008, 1008, 1008, 1013, 1079, 1079, 1079, 1079, 1079, 1088, 1088, 1088, 1097, 1097, 1097, 1097, 1097, 1107, 1111, 1111, 1111, 1117, 1117, 1117, 1117, 1132, 1132, 1132, 1145, 1145, 1149, 1149, 1149, 1197, 1197, 1197, 1198, 1209, 1209, 1209], "highest_longitudinal_frequency_at_gamma_cm-1": 1213, "frequencies_at_zone_boundary_cm-1": {"M": [16, 16, 24, 24, 36, 36, 39, 39, 44, 44, 45, 45, 49, 49, 50, 50, 54, 54, 56, 56, 62, 62, 62, 62, 65, 65, 66, 66, 68, 68, 68, 68, 70, 70, 75, 75, 76, 76, 77, 77, 79, 79, 79, 79, 86, 86, 90, 90, 91, 91, 92, 92, 95, 95, 96, 96, 98, 98, 100, 100, 106, 106, 109, 109, 113, 113, 114, 114, 118, 118, 120, 120, 120, 120, 124, 124, 128, 128, 132, 132, 133, 133, 134, 134, 147, 147, 150, 150, 155, 155, 157, 157, 165, 165, 166, 166, 186, 186, 193, 193, 197, 197, 201, 201, 207, 207, 208, 208, 217, 217, 218, 218, 228, 228, 228, 228, 236, 236, 240, 240, 428, 428, 430, 430, 433, 433, 433, 433, 434, 434, 436, 436, 448, 448, 448, 448, 450, 450, 451, 451, 453, 453, 455, 455, 582, 582, 582, 582, 584, 584, 588, 588, 589, 589, 591, 591, 605, 605, 605, 605, 606, 606, 607, 607, 612, 612, 613, 613, 626, 626, 626, 626, 627, 627, 629, 629, 632, 632, 635, 635, 1005, 1005, 1005, 1005, 1007, 1007, 1007, 1007, 1009, 1009, 1010, 1010, 1077, 1077, 1079, 1079, 1082, 1082, 1085, 1085, 1098, 1098, 1099, 1099, 1104, 1104, 1111, 1111, 1114, 1114, 1119, 1119, 1130, 1130, 1136, 1136, 1145, 1145, 1145, 1145, 1197, 1197, 1199, 1199, 1211, 1211, 1211, 1211], "X": [22, 22, 25, 25, 33, 33, 33, 33, 39, 39, 42, 42, 49, 49, 52, 52, 54, 54, 56, 56, 60, 60, 62, 62, 63, 63, 64, 64, 68, 68, 70, 70, 71, 71, 74, 74, 76, 76, 78, 78, 82, 82, 85, 85, 86, 86, 88, 88, 91, 91, 93, 93, 94, 94, 96, 96, 99, 99, 102, 102, 106, 106, 106, 106, 113, 113, 115, 115, 118, 118, 120, 120, 123, 123, 127, 127, 129, 129, 131, 131, 136, 136, 140, 140, 145, 145, 146, 146, 148, 148, 157, 157, 167, 167, 171, 171, 180, 180, 188, 188, 197, 197, 202, 202, 205, 205, 213, 213, 216, 216, 220, 220, 222, 222, 227, 227, 236, 236, 245, 245, 428, 428, 430, 430, 432, 432, 434, 434, 435, 435, 435, 435, 448, 448, 448, 448, 449, 449, 451, 451, 453, 453, 455, 455, 581, 581, 583, 583, 585, 585, 587, 587, 590, 590, 591, 591, 604, 604, 605, 605, 606, 606, 607, 607, 612, 612, 613, 613, 626, 626, 626, 626, 627, 627, 629, 629, 631, 631, 635, 635, 1005, 1005, 1006, 1006, 1006, 1006, 1007, 1007, 1008, 1008, 1011, 1011, 1077, 1077, 1080, 1080, 1082, 1082, 1086, 1086, 1100, 1100, 1102, 1102, 1105, 1105, 1108, 1108, 1111, 1111, 1122, 1122, 1129, 1129, 1138, 1138, 1144, 1144, 1148, 1148, 1196, 1196, 1199, 1199, 1206, 1206, 1212, 1212], "R": [28, 28, 28, 28, 41, 41, 41, 41, 45, 45, 45, 45, 48, 48, 48, 48, 58, 58, 58, 58, 61, 61, 61, 61, 63, 63, 63, 63, 68, 68, 68, 68, 73, 73, 73, 73, 76, 76, 76, 76, 80, 80, 80, 80, 85, 85, 85, 85, 92, 92, 92, 92, 92, 92, 92, 92, 103, 103, 103, 103, 104, 104, 104, 104, 111, 111, 111, 111, 117, 117, 117, 117, 120, 120, 120, 120, 131, 131, 131, 131, 138, 138, 138, 138, 143, 143, 143, 143, 157, 157, 157, 157, 168, 168, 168, 168, 195, 195, 195, 195, 198, 198, 198, 198, 207, 207, 207, 207, 220, 220, 220, 220, 221, 221, 221, 221, 240, 240, 240, 240, 429, 429, 429, 429, 433, 433, 433, 433, 435, 435, 435, 435, 448, 448, 448, 448, 450, 450, 450, 450, 454, 454, 454, 454, 583, 583, 583, 583, 585, 585, 585, 585, 591, 591, 591, 591, 606, 606, 606, 606, 606, 606, 606, 606, 613, 613, 613, 613, 626, 626, 626, 626, 627, 627, 627, 627, 635, 635, 635, 635, 1004, 1004, 1004, 1004, 1008, 1008, 1008, 1008, 1009, 1009, 1009, 1009, 1079, 1079, 1079, 1079, 1082, 1082, 1082, 1082, 1098, 1098, 1098, 1098, 1109, 1109, 1109, 1109, 1115, 1115, 1115, 1115, 1133, 1133, 1133, 1133, 1145, 1145, 1145, 1145, 1198, 1198, 1198, 1198, 1213, 1213, 1213, 1213]}, "dispersion_cm-1": {"(ζ, 0, 0)": {"ζ = 0": [0, 0, 0, 29, 29, 34, 34, 34, 40, 40, 42, 42, 47, 47, 49, 49, 49, 52, 52, 52, 59, 62, 63, 63, 63, 64, 64, 65, 65, "…", 1197, 1197, 1198, 1201, 1209, 1209, 1213], "ζ = 1/4*": [17, 18, 25, 26, 29, 31, 34, 38, 39, 40, 40, 42, 47, 48, 49, "…", 1200, 1202, 1209, 1210, 1213], "ζ = 1/2": [22, 22, 25, 25, 33, 33, 33, 33, 39, 39, 42, 42, 49, 49, 52, 52, 54, 54, 56, 56, 60, 60, 62, 62, 63, 63, 64, 64, 68, 68, "…", 1148, 1148, 1196, 1196, 1199, 1199, 1206, 1206, 1212, 1212]}, "(ζ, ζ, 0)": {"ζ = 0": [0, 0, 0, 29, 29, 34, 34, 34, 40, 40, 42, 42, 47, 47, 49, 49, 49, 52, 52, 52, 59, 62, 63, 63, 63, 64, 64, 65, 65, "…", 1197, 1197, 1198, 1201, 1209, 1209, 1213], "ζ = 1/4*": [19, 24, 24, 27, 30, 34, 34, 37, 41, 42, 43, 44, 45, 48, 49, "…", 1200, 1204, 1210, 1210, 1213], "ζ = 1/2": [16, 16, 24, 24, 36, 36, 39, 39, 44, 44, 45, 45, 49, 49, 50, 50, 54, 54, 56, 56, 62, 62, 62, 62, 65, 65, 66, 66, 68, 68, 68, 68, "…", 1145, 1145, 1197, 1197, 1199, 1199, 1211, 1211, 1211, 1211]}, "(ζ, ζ, ζ)": {"ζ = 0": [0, 0, 0, 29, 29, 34, 34, 34, 40, 40, 42, 42, 47, 47, 49, 49, 49, 52, 52, 52, 59, 62, 63, 63, 63, 64, 64, 65, 65, "…", 1197, 1197, 1198, 1201, 1209, 1209, 1213], "ζ = 1/4*": [18, 24, 27, 31, 34, 35, 36, 36, 41, 41, 44, 44, 47, 48, 51, 52, "…", 1199, 1207, 1210, 1211, 1213], "ζ = 1/2": [28, 28, 28, 28, 41, 41, 41, 41, 45, 45, 45, 45, 48, 48, 48, 48, 59, 59, 59, 59, 61, 61, 61, 61, 63, 63, 63, 63, 68, 68, 68, 68, 73, 73, 73, 73, 76, 76, 76, 76, 80, 80, 80, 80, 85, 85, 85, 85, 92, 92, 92, 92, 93, 93, 93, 93, 103, 103, 103, 103, "…", 1115, 1115, 1115, 1115, 1133, 1133, 1133, 1133, 1145, 1145, 1145, 1145, 1198, 1198, 1198, 1198, 1213, 1213, 1213, 1213]}}, "density_of_states": {"bin_width_cm-1": 100, "percent_of_modes": [25, 20, 8, 0, 11, 5, 11, 0, 0, 0, 10, 9, 2]}, "mean_frequency_cm-1": 435, "mean_frequency_by_element_cm-1": {"Rb": 71, "Cd": 123, "S": 683, "O": 485}, "debye_temperature_of_the_mean_frequency_K": 834, "widest_gap_cm-1": 369, "branch_groups": [{"branches": 96, "range_cm-1": [0, 171], "kinetic_energy_percent": {"O": 48, "Rb": 25, "Cd": 19}}, {"branches": 24, "range_cm-1": [179, 257], "kinetic_energy_percent": {"O": 61, "Cd": 23, "S": 15}}, {"branches": 12, "range_cm-1": [428, 436], "kinetic_energy_percent": {"O": 99}}, {"branches": 12, "range_cm-1": [447, 455], "kinetic_energy_percent": {"O": 99}}, {"branches": 12, "range_cm-1": [581, 592], "kinetic_energy_percent": {"O": 76, "S": 24}}, {"branches": 12, "range_cm-1": [604, 613], "kinetic_energy_percent": {"O": 75, "S": 25}}, {"branches": 12, "range_cm-1": [625, 635], "kinetic_energy_percent": {"O": 76, "S": 23}}, {"branches": 12, "range_cm-1": [1004, 1013], "kinetic_energy_percent": {"O": 98}}, {"branches": 8, "range_cm-1": [1077, 1089], "kinetic_energy_percent": {"O": 57, "S": 43}}, {"branches": 20, "range_cm-1": [1096, 1150], "kinetic_energy_percent": {"O": 57, "S": 43}}, {"branches": 8, "range_cm-1": [1194, 1213], "kinetic_energy_percent": {"O": 58, "S": 42}}], "zero_point_energy_meV_per_atom": 80.9, "vibrational_free_energy_meV_per_atom": {"50 K": 80, "100 K": 76, "200 K": 61, "298 K": 39, "600 K": -63, "1000 K": -250}, "vibrational_entropy_J_per_K_mol_atoms": {"50 K": 4.2, "100 K": 10.1, "200 K": 18.7, "298 K": 25.1, "600 K": 38.8, "1000 K": 50.5}, "isochoric_heat_capacity_J_per_K_mol_atoms": {"50 K": 6.4, "100 K": 10.5, "200 K": 14.5, "298 K": 17.3, "600 K": 21.8, "1000 K": 23.6}, "isochoric_specific_heat_at_298_K_J_per_g_K": 0.481, "mean_on_site_force_constant_N_per_m": {"Rb": 30, "Cd": 139, "S": 1230, "O": 355}, "rms_displacement_along_one_axis_at_298_K_Å": null, "rms_displacement_along_one_axis_at_0_K_Å": null}, "structure": {"cell": {"a": 10.402}, "sites": [["Rb", "4a", 0.0653, 0.0653, 0.0653], ["Rb", "4a", 0.3047, 0.3047, 0.3047], ["Cd", "4a", 0.5836, 0.5836, 0.5836], ["Cd", "4a", 0.8356, 0.8356, 0.8356], ["S", "12b", 0.0242, 0.7364, 0.1267], ["O", "12b", 0.0075, 0.599, 0.156], ["O", "12b", -0.0037, 0.8115, 0.2449], ["O", "12b", 0.0259, 0.9344, 0.78], ["O", "12b", 0.0827, 0.1579, 0.7614]], "relaxed_in": "r²SCAN", "starting_structure": "a measured one from the Crystallography Open Database"}, "ground_state": {"method": "r²SCAN", "program": "dft", "energy_above_hull_meV_per_atom": 0, "magnetic_order": "none"}, "notes_on_the_results": {"notes": ["The zone's boundary is listed only where a wave doubles the cell. The softest mode there has 64% of its kinetic energy on O, 18% on Cd and 16% on Rb. O moves furthest.", "A mode at Γ or on the zone's boundary is too soft, beside the calculation's noise, to be sure of its frequency or that it's real, so the displacements are unsettled and may be far off, and the sums at 50 to 200 K are less sure than the rest."]}, "run_times": {"this_property": ["r²SCAN single point, 172 runs: from 20 s (76 atoms, 16 k-points) to 2.8 min (152 atoms, 8 k-points) on 16 vCPUs, summing to 3.7 h.", "r²SCAN DFPT permittivity and Born charges with their ground state (76 atoms, 3×3×3 k-mesh, further k-points of its own for the field's response): 95 s on 16 vCPUs (Intel Xeon).", "phonopy, phonon spectrum and thermal properties from given force constants (76 atoms): 11 s on 4 vCPUs (AMD EPYC).", "phonopy, phonon density of states from given force constants (76 atoms): 4 s on 4 vCPUs (AMD EPYC).", "phonopy, phonon dispersion from given force constants (76 atoms): 3 s on 4 vCPUs (AMD EPYC).", "Together these used 60 vCPU-hours."]}}